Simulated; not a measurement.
{"formula": "YHBr2", "space_group": "R3m", "property": "electric field gradients and quadrupole couplings", "method": {"name": "r²SCAN+rVV10", "program": "dft", "known_error": "In our tests on 74 crystals, 83 quadrupole couplings of various elements lay typically 10% from the measured ones, and within 25% four times in five, though small ones can be far off."}, "notes": ["The gradients are for atoms at rest. Vzz is the tensor's principal value of largest size. A coupling is the size of eQVzz/h, for the isotope's tabulated quadrupole moment Q (Stone, IAEA, INDC(NDS)-0833, 2021). A site's number counts its element's sites in the structure's order.", "Our tests had no ²H.", "The remaining notes are on the crystal's structure and ground state.", "The gap of a halide in r²SCAN+rVV10 is typically 25 to 35% too narrow, by our tests."], "structure": {"cell": {"a": 3.816, "c": 21.022}, "sites": [["Y", "3a", 0, 0, 0], ["H", "3a", 0, 0, 0.3333], ["Br", "3a", 0, 0, 0.5758], ["Br", "3a", 0, 0, 0.7575]], "relaxed_in": "r²SCAN+rVV10", "starting_structure": "a calculated one from the Alexandria database"}, "values": {"sites": {"Y": {"Vzz_1e21_V_per_m2": 4.59, "asymmetry": 0.0}, "H": {"Vzz_1e21_V_per_m2": -0.49, "asymmetry": 0.0, "isotope": "2H", "quadrupole_coupling_size_MHz": 0.034, "highest_NQR_line_MHz": 0.026}, "Br1": {"Vzz_1e21_V_per_m2": 4.53, "asymmetry": 0.0, "Vzz_axis": "along c", "isotope": "79Br", "quadrupole_coupling_size_MHz": 33.8, "highest_NQR_line_MHz": 16.9}, "Br2": {"Vzz_1e21_V_per_m2": 4.45, "asymmetry": 0.0, "Vzz_axis": "along c", "isotope": "79Br", "quadrupole_coupling_size_MHz": 33.2, "highest_NQR_line_MHz": 16.6}}}, "ground_state": {"method": "r²SCAN+rVV10", "program": "dft", "energy_above_hull_meV_per_atom": 0, "magnetic_order": "none"}, "notes_on_the_results": {"notes": ["By Löwdin's projections, Br1's p orbital along the axis of Vzz holds 1.76 electrons, and the two across it 1.79 each on average; Br2's p orbital along the axis of Vzz holds 1.76 electrons, and the two across it 1.79 each on average. These counts move charge from anions to cations, so they compare only between sites with like neighbours, and to about 0.03 electron. In our tests an imbalance of under 0.2 electron followed the gradient poorly."]}, "run_times": {"this_property": ["r²SCAN+rVV10 single point with electric field gradients (4 atoms, 500 k-points): 15 s on 4 vCPUs (Intel Xeon).", "r²SCAN+rVV10 single point (4 atoms, 500 k-points): 17 s on 4 vCPUs (Intel Xeon).", "Together these used 2.1 vCPU-minutes."]}}